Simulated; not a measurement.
{"formula": "Sc2Hf2N3", "space_group": "C2/m", "property": "electric field gradients and quadrupole couplings", "method": {"name": "r²SCAN", "program": "dft", "known_error": "In our tests on 74 crystals, 83 quadrupole couplings of various elements lay typically 10% from the measured ones, and within 25% four times in five, though small ones can be far off."}, "notes": ["The gradients are for atoms at rest. Vzz is the tensor's principal value of largest size. A coupling is the size of eQVzz/h, for the isotope's tabulated quadrupole moment Q (Stone, IAEA, INDC(NDS)-0833, 2021). A site's number counts its element's sites in the structure's order.", "Spin–orbit coupling is left out, which can move the gradients at and beside Hf. In our tests it moved some heavy elements' by next to nothing, and Bi's in Bi₂Se₃ by over half."], "caution": "Some of these results are doubtful; see the notes after them.", "structure": {"cell": {"a": 10.658, "b": 3.199, "c": 5.526, "beta": 100.64}, "sites": [["Sc", "4i", 0.1354, 0, 0.3691], ["Hf", "4i", 0.3754, 0, 0.1148], ["N", "2a", 0, 0, 0], ["N", "4i", 0.2479, 0, 0.7549]], "relaxed_in": "r²SCAN", "starting_structure": "a calculated one from the Alexandria database"}, "values": {"sites": {"Sc": {"Vzz_1e21_V_per_m2": -1.7, "asymmetry": 0.2, "Vzz_axis": "towards a neighbouring N", "isotope": "45Sc", "quadrupole_coupling_size_MHz": 9.06, "highest_NQR_line_MHz": 1.93}, "Hf": {"Vzz_1e21_V_per_m2": 9.85, "asymmetry": 0.08, "isotope": "177Hf", "quadrupole_coupling_size_MHz": 803, "highest_NQR_line_MHz": 172}, "N1": {"Vzz_1e21_V_per_m2": 0.43, "asymmetry": 0.93, "isotope": "14N", "quadrupole_coupling_size_MHz": 0.212, "highest_NQR_line_MHz": 0.209}, "N2": {"Vzz_1e21_V_per_m2": 0.36, "asymmetry": 0.78, "isotope": "14N", "quadrupole_coupling_size_MHz": 0.179, "highest_NQR_line_MHz": 0.169}}}, "ground_state": {"method": "r²SCAN", "program": "dft", "energy_above_hull_meV_per_atom": 71, "magnetic_order": "none"}, "notes_on_the_results": {"notes": ["At Hf, N1 and N2, a coarser mesh of k-points may change the gradient by up to a quarter, or by 0.04 × 10²¹ V/m² where it is small.", "Where the asymmetry is near 1, Vzz's sign and axis say little."]}, "run_times": {"this_property": ["r²SCAN single point with electric field gradients, 2 runs (7 atoms): 13 s (2,000 k-points) and 22 s (4,500 k-points) on 16 vCPUs (AMD EPYC)."]}}